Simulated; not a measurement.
{"formula": "InAl7N8", "space_group": "Cm", "property": "a dopant's or impurity's charge states, levels and formation energy", "of": {"defect": "Ce on In's site"}, "series": ["Guests on In's site in InAl7N8 (Cm)", "Ce on In's site in different crystals"], "results": {"r²SCAN": {"method": {"name": "r²SCAN supercell at one k-point, searched from several starting structures in PBEsol, corrected for its size, and set against HSE06's band edges, with the energies of the states that are stable or nearly so from a larger supercell of 128 atoms", "program": "VASP 6.6.1 for the supercells and the alignment of the band edges, and our DFT code for the host's permittivities, gap in HSE06 and competing phases, with our own scripts for the search, the relaxations and the size correction", "known_error": "Levels of a 4f shell weren't checked against measurement. In r²SCAN, Eu's lay 1.1 and 2.9 eV nearer the valence band, in two crystals, than an empirical model of spectra puts them. Formation energies were checked only for 8 interstitial 3d metals in Si, and were 0.43 eV (16%) from measured ones on average, and mostly too low.", "formation_energies": "They are VASP's, all raised by 0.02 eV, which is our DFT code's difference from it on single points at a charge of +1, each with its own elements. That is because VASP's PAW files here are lighter."}, "values": {"host_band_gap_in_HSE06_eV": 4.53, "stable_charges": [1, 0], "further_charges_may_be_stable": true, "transition_levels": [{"charges": "+1/0", "above_valence_band_eV": 2.96, "below_conduction_band_eV": 1.57}], "formation_energy_with_fermi_level_at_valence_band_top_eV": {"+1": 0.1, "0": 3.06, "-1": 8.18}, "formation_energy_with_fermi_level_in_mid_gap_eV": 2.37, "growth_for_these_energies": {"chemical_potentials_from_elements_at_0_K_eV": {"Ce": -3.43, "In": 0.0}, "in_equilibrium_with": ["the phases into which the crystal would decompose, in its place", "elemental In", "solid InN from the Materials Project", "solid Ce₃N₄ (structure by analogy)"]}, "unpaired_electrons": {"+1": 0, "0": 1}, "capture_of_a_carrier": {"charge_before": 0, "captures": "hole", "zero_phonon_line_eV": 2.96, "relaxation_energy_eV": 0.54, "mean_phonon_energy_meV": 85, "huang_rhys_factor": 6.3, "classical_barrier_to_nonradiative_capture_eV": 2.72, "emission_peak_if_radiative_eV": 2.42, "emission_width_at_300_K_eV": 0.52}}, "bader_charges": {"method": "Bader's partition of r²SCAN's density in our DFT code, on VASP's structures and spins, in units of e. They are usually much smaller than formal charges.", "by_the_cell's_charge": {"+2": {"guest": 2.03, "atom_that_it_replaces": 1.54, "nearest_neighbours": [{"element": "N", "count": 4, "mean_charge": -2.07, "in_the_perfect_crystal": -2.27}]}, "+1": {"guest": 2.02, "atom_that_it_replaces": 1.54, "nearest_neighbours": [{"element": "N", "count": 4, "mean_charge": -2.21, "in_the_perfect_crystal": -2.27}]}, "0": {"guest": 1.77, "atom_that_it_replaces": 1.54, "nearest_neighbours": [{"element": "N", "count": 4, "mean_charge": -2.31, "in_the_perfect_crystal": -2.27}]}}}, "second_code": {"method": "Our DFT code repeated the stable states in r²SCAN as single points on VASP's structures and spins, with its own PAW files and its own energies of the elements. It then searched each for a lower electronic state, with the spin free and the atoms held. The structures, the band edges, any change in a larger supercell and any hydrogen-like estimate are taken from the first calculation, so those aren't checked.", "levels_above_valence_band": {"(+1/0)": {"VASP_eV": 2.96, "dft_eV": 2.98, "difference_as_percent_of_the_gap": 0.4}}, "formation_energy_from_the_elements_in_mid_gap": {"VASP_eV": -1.08, "dft_eV": -1.06, "difference_as_percent": 1.8}, "search_by_charge": {"+2": "It found no state more than 0.05 eV lower.", "+1": "It found no state more than 0.05 eV lower.", "0": "It found no state more than 0.05 eV lower."}}, "g0w0": {"method": "Our DFT code ran G₀W₀ from r²SCAN, without spin–orbit coupling, on the host's own cell, with a k-mesh of 3×3×3, and on the defect's closed shells, with the supercell's 64 sites and one k-point. A closed shell's quasiparticle gives the level with the atoms held, and our own code corrects that for the cell's size, taking its charge as a point. VASP's energy of the relaxation that follows is added where an electron leaves, and subtracted where one arrives. A level that takes several electrons at once is the mean of its steps. These levels weren't converged in the cell's size or checked against measurements, and a d or f level can depend strongly on the functional from which G₀W₀ starts.", "host's_gap_eV": 5.17, "levels": {"(+1/0)": {"r²SCAN's_level_as_percent_of_HSE06's_gap": 65, "doubt": "Our DFT code warned of this quasiparticle, or it mixes several of r²SCAN's orbitals.", "G₀W₀'s_level_above_its_valence_band_eV": 2.95, "as_percent_of_its_gap": 57, "steps": [{"from_charge": 1, "to_charge": 0, "G₀W₀'s_level_with_the_atoms_held_eV": 3.44, "r²SCAN's_relaxation_energy_eV": 0.5, "change_in_a_larger_supercell_eV": 0.01}]}}}}, "HSE06": {"method": {"name": "HSE06 supercell at one k-point, with the atoms relaxed from where r²SCAN left them after a search in PBEsol, and corrected for its size, with r²SCAN's changes of energy in a larger supercell of 128 atoms", "program": "Our DFT code, after the semilocal runs in VASP 6.6.1, with our own scripts for the search, the relaxations and the size correction", "known_error": "Levels of a 4f shell weren't checked against measurement. In r²SCAN, Eu's lay 1.1 and 2.9 eV nearer the valence band, in two crystals, than an empirical model of spectra puts them."}, "values": {"host_band_gap_eV": 4.54, "stable_charges": [1, 0], "transition_levels": [{"charges": "+1/0", "above_valence_band_eV": 2.63, "below_conduction_band_eV": 1.91}], "capture_of_a_carrier": {"charge_before": 0, "captures": "hole", "zero_phonon_line_eV": 2.63, "relaxation_energy_eV": 0.72, "mean_phonon_energy_meV": 86, "huang_rhys_factor": 8.4, "classical_barrier_to_nonradiative_capture_eV": 1.26, "emission_peak_if_radiative_eV": 1.91, "emission_width_at_300_K_eV": 0.61}}}, "DD-RSH-CAM": {"method": {"name": "DD-RSH-CAM supercell at one k-point, with the atoms relaxed from where r²SCAN left them after a search in PBEsol, and corrected for its size, with r²SCAN's changes of energy in a larger supercell of 128 atoms", "program": "Our DFT code, after the semilocal runs in VASP 6.6.1, with our own scripts for the search, the relaxations and the size correction", "known_error": "Levels of a 4f shell weren't checked against measurement. In r²SCAN, Eu's lay 1.1 and 2.9 eV nearer the valence band, in two crystals, than an empirical model of spectra puts them."}, "values": {"host_band_gap_eV": 5.22, "stable_charges": [1, 0], "further_charges_may_be_stable": true, "transition_levels": [{"charges": "+1/0", "above_valence_band_eV": 3.28, "below_conduction_band_eV": 1.94}], "capture_of_a_carrier": {"charge_before": 0, "captures": "hole", "zero_phonon_line_eV": 3.28, "relaxation_energy_eV": 0.83, "mean_phonon_energy_meV": 87, "huang_rhys_factor": 9.6, "classical_barrier_to_nonradiative_capture_eV": 1.81, "emission_peak_if_radiative_eV": 2.45, "emission_width_at_300_K_eV": 0.65}}}}, "formation_energy_from_the_elements_in_mid_gap": {"about": "The guest comes from its element at 0 K, and any atom that it replaces returns to its own, so no compound limits their chemical potentials. The Fermi level is in the middle of HSE06's gap, and each method has its own lowest charge there. The elements have r²SCAN's structures and magnetic orders in each method, but for weak moments and moves worth under 0.05 eV, and any change that r²SCAN found in a larger supercell is added in each. Unless it's noted otherwise, the r²SCAN and rev-vdW-DF2 values are VASP's, shifted by our DFT code's difference from it on single points in r²SCAN. The HSE06 value comes from the same code and supercells as its levels, with no dispersion forces. The rev-vdW-DF2 value comes from single points in VASP on r²SCAN's structures and spins, at each charge within 0.5 eV of the lowest in r²SCAN. HSE06's and rev-vdW-DF2's formation energies haven't been checked against measurements. HSE06's value rests on elemental Ce, and a hybrid is poorly suited to a metal with partly filled d bands.", "r²SCAN": {"program": "VASP, shifted towards our DFT code", "charge": 1, "energy_eV": -1.06}, "HSE06": {"program": "our DFT code", "charge": 1, "energy_eV": -1.64, "by_charge_with_fermi_level_at_valence_band_top_eV": {"+1": -3.91, "0": -1.28}}, "rev-vdW-DF2": {"program": "VASP, shifted towards our DFT code", "charge": 1, "energy_eV": -0.94}, "agreement": {"on_the_sign": "they agree", "spread_eV": 0.7, "spread_as_percent_of_the_mean_size": 58}}, "explaining_quantities": {"about": "These are for the first supercell, and the charges that came out stable, except those whose energy is only an estimate. Each functional relaxes from the last one's structure, and stops once it's predicted to gain under 8 meV more (16 in r²SCAN, after its first step), so distances may be a few hundredths of an Å off its own minimum, or still the last one's. One k-point can split bonds that should be equal, by as much as 6% for a soft centre in a narrow gap, and so a splitting of that size doesn't show a real distortion. A guest's move off its site may be false too. Orbitals are Kohn–Sham ones at the supercell's one k-point, which misses the band edges, and count from that functional's own valence-band top with no correction for the cell's charge, so they aren't transition levels. The nearest atoms needn't all be bonded.", "host_band_edges_on_r²SCAN's_structure_with_the_mean_potentials_aligned": {"r²SCAN": {"valence_band_top_eV": 0.0, "conduction_band_bottom_eV": 3.81}, "HSE06": {"valence_band_top_eV": -0.63, "conduction_band_bottom_eV": 3.9}}, "host_static_permittivity_in_r²SCAN_principal_values": [8.3, 8.3, 9.5], "r²SCAN": {"moments_and_shares": "within VASP's atomic spheres", "nearest_atoms_of_the_replaced_atom_Å": {"N": [2.08, 2.08, 2.09, 2.11]}, "by_charge": {"+2": {"is_settled": false, "nearest_atoms_Å": {"N": [2.13, 2.13, 2.17, 2.19]}, "guest_off_its_site_Å": 0.19, "largest_move_of_a_host_atom_Å": 0.26, "the_cell's_moment_μB": 1, "moment_on_the_guest_μB": 0.07, "highest_filled_orbital": {"eV": -0.22, "percent_on_the_guest": 2}, "lowest_empty_orbital": {"eV": 0.27, "percent_on_the_guest": 23}}, "0": {"nearest_atoms_Å": {"N": [2.21, 2.21, 2.22, 2.28]}, "guest_off_its_site_Å": 0.02, "largest_move_of_a_host_atom_Å": 0.16, "the_cell's_moment_μB": 1, "moment_on_the_guest_μB": 0.82, "highest_filled_orbital": {"eV": 3.13, "percent_on_the_guest": 93}, "lowest_empty_orbital": {"eV": 3.88, "percent_on_the_guest": 98}}}}, "HSE06": {"moments_and_shares": "Hirshfeld's and Voronoi's, in our DFT code", "nearest_atoms_of_the_replaced_atom_Å": {"N": [2.08, 2.08, 2.08, 2.11]}, "by_charge": {"+1": {"nearest_atoms_Å": {"N": [2.13, 2.13, 2.13, 2.19]}, "guest_off_its_site_Å": 0.05, "largest_move_of_a_host_atom_Å": 0.09, "the_cell's_moment_μB": 0, "highest_filled_orbital": {"eV": -0.14, "percent_on_the_guest": 6}, "lowest_empty_orbital": {"eV": 3.52, "percent_on_the_guest": 79}}, "0": {"nearest_atoms_Å": {"N": [2.21, 2.21, 2.22, 2.28]}, "guest_off_its_site_Å": 0.02, "largest_move_of_a_host_atom_Å": 0.18, "the_cell's_moment_μB": 1, "moment_on_the_guest_μB": 0.96, "highest_filled_orbital": {"eV": 2.55, "percent_on_the_guest": 92}, "lowest_empty_orbital": {"eV": 5.45, "percent_on_the_guest": 12}}}}, "DD-RSH-CAM": {"moments_and_shares": "Hirshfeld's and Voronoi's, in our DFT code", "nearest_atoms_of_the_replaced_atom_Å": {"N": [2.08, 2.08, 2.08, 2.11]}, "by_charge": {"+2": {"is_settled": false, "nearest_atoms_Å": {"N": [2.09, 2.09, 2.15, 2.21]}, "guest_off_its_site_Å": 0.13, "largest_move_of_a_host_atom_Å": 0.25, "the_cell's_moment_μB": 1, "moment_on_the_guest_μB": 0.1, "highest_filled_orbital": {"eV": -0.24, "percent_on_the_guest": 0}, "lowest_empty_orbital": {"eV": 2.13, "percent_on_the_guest": 13}}, "+1": {"nearest_atoms_Å": {"N": [2.13, 2.13, 2.13, 2.19]}, "guest_off_its_site_Å": 0.04, "largest_move_of_a_host_atom_Å": 0.08, "the_cell's_moment_μB": 0, "highest_filled_orbital": {"eV": -0.19, "percent_on_the_guest": 2}, "lowest_empty_orbital": {"eV": 5.33, "percent_on_the_guest": 62}}, "0": {"nearest_atoms_Å": {"N": [2.22, 2.22, 2.23, 2.29]}, "guest_off_its_site_Å": 0.03, "largest_move_of_a_host_atom_Å": 0.18, "the_cell's_moment_μB": 1, "moment_on_the_guest_μB": 0.97, "highest_filled_orbital": {"eV": 1.48, "percent_on_the_guest": 86}, "lowest_empty_orbital": {"eV": 6.29, "percent_on_the_guest": 2}}}}}, "structure": {"host": {"relaxed_in": "r²SCAN", "relaxed_by": "our DFT code", "cell": {"a": 10.17, "b": 6.315, "c": 7.464, "beta": 132.77}, "sites": [["In", "2a", 0, 0, 0], ["Al", "2a", 0.0872, 0, 0.6678], ["Al", "2a", 0.5008, 0, 0.0076], ["Al", "2a", 0.5767, 0, 0.6676], ["Al", "4b", 0.2497, 0.2528, 0.5039], ["Al", "4b", 0.3373, 0.2498, 0.1753], ["N", "2a", 0.2086, 0, 0.0022], ["N", "2a", 0.277, 0, 0.6695], ["N", "2a", 0.6919, 0, 0.0059], ["N", "2a", 0.7506, 0, 0.6437], ["N", "4b", 0.0273, 0.2674, 0.1858], ["N", "4b", 0.439, 0.2528, 0.5054]], "starting_structure": "an ordered model of a disordered alloy, made by putting other elements into a structure from the Materials Project or the Crystallography Open Database and relaxing it with the learned potential PET-OMat"}, "defect_in_r²SCAN": {"supercell_vectors_Å": [[-5.07, 6.315, 5.478], [5.07, 6.315, -5.478], [-5.1, 6.315, -5.481]], "the_16_nearest_atoms_from_the_guest_by_charge_Å": {"+2, not settled": [["N", -0.57, -1.68, 1.19], ["N", -0.57, 1.68, 1.19], ["N", -0.74, 0.0, -2.04], ["N", 2.18, 0.0, 0.2], ["N", -3.0, 0.0, 0.18], ["Al", 0.07, -1.64, -2.65], ["Al", 0.07, 1.64, -2.65], ["Al", 2.7, 0.0, -1.67], ["Al", -2.49, -1.6, 1.15], ["Al", -2.49, 1.6, 1.15], ["Al", -2.67, 0.0, -1.73], ["Al", 0.06, -3.19, 0.21], ["Al", 0.06, 3.19, 0.21], ["Al", 2.64, 1.6, 1.15], ["Al", 2.64, -1.59, 1.15], ["Al", 0.08, 1.6, 2.95]], "+1": [["N", -0.74, 0.0, -2.02], ["N", -0.65, 1.74, 1.09], ["N", -0.65, -1.74, 1.09], ["N", 2.21, 0.0, 0.05], ["N", -3.06, 0.0, 0.07], ["Al", 0.0, -1.58, -2.74], ["Al", 0.0, 1.58, -2.74], ["Al", -2.54, 1.61, 1.02], ["Al", -2.54, -1.61, 1.02], ["Al", 0.0, 3.2, 0.09], ["Al", 0.0, -3.2, 0.09], ["Al", -2.63, 0.0, -1.83], ["Al", 2.66, 0.0, -1.8], ["Al", 2.62, 1.59, 1.01], ["Al", 2.62, -1.59, 1.01], ["Al", 0.02, 1.62, 2.83]], "0": [["N", -0.71, 1.78, 1.09], ["N", -0.71, -1.78, 1.09], ["N", -0.8, 0.0, -2.07], ["N", 2.28, 0.0, 0.03], ["N", -3.13, 0.0, 0.05], ["Al", -0.04, -1.57, -2.74], ["Al", -0.04, 1.57, -2.74], ["Al", -0.03, 3.18, 0.07], ["Al", -0.03, -3.18, 0.07], ["Al", -2.56, 1.61, 1.0], ["Al", -2.56, -1.61, 1.0], ["Al", 2.64, 0.0, -1.81], ["Al", 2.61, 1.58, 0.99], ["Al", 2.61, -1.58, 0.99], ["Al", -2.65, 0.0, -1.85], ["Al", -0.01, 1.62, 2.8]]}}}, "notes": {"on all the methods": ["Charges from +2 to −3 were calculated, in a supercell of 64 atoms whose images lie 9.8 Å apart. There, at one mean-value k-point, away from Γ, VASP relaxed 50 defect structures with PBEsol, and then, with r²SCAN, the best at each charge that the defect held. A relaxation stops, often at its first step in the second functional, once it is predicted to gain under 4 meV more in the first or 8 meV in the second (16 after its first step), and that gain is counted. One that runs out of steps may have up to 50 meV left. The size correction (after Kumagai and Oba) uses a static permittivity of 8.3 to 9.5 by axis. Of the structures in PBEsol, 20 began from random distortions, at charges of +2, +1 and 0. Where PBEsol left other forms near the best there, the lowest few were relaxed in r²SCAN too. Last, one in PBEsol began from the best structure of a nearby charge. That stage found no clearly lower state that is counted.", "Only the nearest neighbours are listed, so longer bonds may be left out.", "Every value leaves out spin–orbit coupling, which in r²SCAN hardly changes the host's gap.", "The host was relaxed with its symmetry kept. On a coarser k-mesh that both codes took, VASP's gap with the supercell's PAW files differs from our DFT code's in HSE06 by −0.011 eV (−0.2%), and in DD-RSH-CAM by −0.041 eV (−0.8%). The conduction-band bottom is set by our DFT code's gap, so depths below it from VASP's cells would change by as much against VASP's own.", "DD-RSH-CAM's share of exact exchange comes from the electronic permittivity in r²SCAN, and wasn't made self-consistent. Fitted to the screening in the random-phase approximation on r²SCAN's bands, its inverse range is 1.43 Å⁻¹.", "The search can still miss a lower structure. In 91 settled defects of a random sample, twelve further random starting structures at each charge that they held lowered the least energy at some Fermi level by over 0.1 eV in 11, in r²SCAN's first supercell. The median of those falls was 0.4 eV (17% of the gap), and the largest 1.9 eV. Counting unstable charges too, 27 of 424 states fell by over 0.1 eV. This record's values include no such further random structures.", "To scale any error here, 0.1 eV is 2.2% of this crystal's gap in HSE06. The tests and other runs of ours that the methods' notes cite mostly used earlier builds of the programs."], "on r²SCAN": ["Aligned by the mean electrostatic potential, HSE06's valence-band top lies 0.63 eV below r²SCAN's, and its conduction-band bottom 0.09 eV above r²SCAN's, whose gap is 3.81 eV with the supercell's settings. Unless it is said below, a deep level stays put while those edges move, so its depth changes by that edge's shift.", "With r²SCAN, VASP also relaxed the states that are stable or nearly so in a larger supercell, of 128 atoms whose images lie 12.0 Å apart, and corrected them likewise. That changed their energies by −0.03 eV at +2, +0.04 eV at +1 and +0.05 eV at 0. The results include those changes, while the structures and the relaxation that follows a capture are the first cell's. Any other charge takes the change of the nearest one that was repeated. Counting from the valence-band top, the first cell alone gave (+2/+1) at 0.11 eV; (+1/0) at 2.95 eV. Not all of that is settled.", "It isn't clear whether one of its orbitals shifts with a band edge from r²SCAN to HSE06, which leaves its level (+2/+1) unsettled.", "At a charge of +2, with one unpaired electron and 42% of the atoms' spin on one N, it has 4 N at 2.13 to 2.19 Å, where In had 4 N at 2.08 to 2.11 Å.", "By these energies the crystal can't form from N₂ at 1000 K and 1 bar (−1.03 eV for N), so, of the growths that its competing phases allow, the one that needs the least of that gas is taken, whether or not it is the best. These energies put the crystal 45 meV per atom above its competing phases of other formulas, so it is taken as level with them, which narrows the chemical potentials' range or fixes them.", "At a charge of 0 the defect can capture a hole from the valence-band top, which frees 2.96 eV. The atoms then move, by 0.7 amu^½ Å in mass-weighted distance, and give 0.54 eV to phonons, so the emission peaks at 2.42 eV. Of that relaxation, 0.23 eV is the correction for the cell's size, mostly for the ions' polarisation beyond it. The motion and its forces are only those within the cell. By the forces that set off that motion, the phonons' mean energy is 85 meV, and so the Huang–Rhys factor is 6.3. That makes the band 0.51 eV wide at half its height in the cold, and 0.52 eV at 300 K. The two states' parabolas cross 2.7 eV up, which is the classical barrier to capture without light. Any error in HSE06's gap passes into these energies. Stiff modes rule the phonons' mean energy, so the Huang–Rhys factor is a lower bound. This isn't the light of a transition within Ce's own d or f shells, which wasn't calculated. In our tests of an earlier version of this method in GaN, emission peaks were 0.15 to 0.9 eV too low, or 4 to 26% of its gap.", "Where Ce has a partly filled d or f shell, its levels are less sure, since r²SCAN misplaces such a shell. Spin–orbit coupling is left out, though it is strong in the f shell of Ce.", "At a charge of +2 the last hole lies on the host, is repelled by the defect, and is bound by less than the valence-band top moves from r²SCAN to HSE06, so that charge isn't counted. Whether a charge more positive than +1 is stable isn't known, since that turns on an energy that this method can't give.", "These numbers aren't settled, and are only for information. With the Fermi level at the valence-band top, the formation energy came out at −0.08 eV at a charge of +2. Counted from the valence-band top, the runs put the level (+2/+1) at 0.18 eV.", "With the Fermi level at the valence-band top, the formation energy is 14.04 eV at a charge of −2 and 20.28 eV at −3. By these runs those charges are never stable, and in a larger cell the defect may not keep them.", "HSE06 often makes so wide a gap too narrow, by a few tenths of an eV or, in the widest, by over 2 eV, so levels may lie further from one edge or both than is given, and one just inside the true gap may be missed. The edges' error also passes into the formation energies of charged states, and of those with a shallow or localised carrier.", "The chemical potentials rest on energies at 0 K in r²SCAN, by our DFT code, of the elements, the host and any competing phases, each relaxed within its symmetry and searched for lower magnetic states in small cells. Those phases were picked from lists of known and predicted crystals by earlier calculations and learned potentials' estimates, so one may have been missed. Unmeasured cells that seem to be only the host with a little of the guest weren't counted.", "The potentials depend on a compound of which our lists have no measured structure. If it isn't really so stable, the defect would usually cost less."], "on HSE06": ["Our DFT code then relaxed the perfect cell and six of the defect's structures in HSE06, on the same lattice. The perfect cell's atoms moved by up to 0.01 Å, which gained 0.01 eV, and the defect's structures were given the same moves beforehand. The valence-band top and the gap of 4.54 eV are HSE06's by our DFT code for the crystal's own cell, whose atoms were relaxed likewise, but on a k-mesh and with its symmetry kept. That widened the gap by 0.01 eV.", "At each structure's end our DFT code searched for a lower electronic state, with the net spin free. The atoms were held in that search, so it can miss a state that is lower only once they have moved. For the states that count it found none more than 0.03 eV lower.", "With r²SCAN, VASP also relaxed the states that are stable or nearly so in a larger supercell, of 128 atoms whose images lie 12.0 Å apart, and corrected them likewise. That changed their energies by −0.03 eV at +2, +0.04 eV at +1 and +0.05 eV at 0. HSE06 wasn't run in that cell, and its energies at those charges are given the same changes. Any other charge takes the change of the nearest one that was repeated.", "As the Fermi level rises through the gap, the defect's charge goes from +1 to 0. (+1/0) lies 2.63 eV above the valence-band top and 1.91 eV below the conduction-band bottom. No negative state was found to be stable in the gap.", "Counting from the valence-band top, the study from r²SCAN's energies, in HSE06's gap of 4.53 eV on r²SCAN's structure, has (+2/+1) at 0.18 eV; (+1/0) at 2.96 eV. Not all of that study's levels are settled.", "At a charge of +1, it has 4 N at 2.13 to 2.19 Å, where In had 4 N at 2.07 to 2.10 Å.", "The defect's own relaxation in HSE06 gained 0.03 eV at +2, 0.01 eV at +1, 0.02 eV at 0, 0.05 eV at −1, 0.20 eV at −2 and 0.03 eV at −3.", "At a charge of 0 the defect can capture a hole from the valence-band top, which frees 2.63 eV. The atoms then move, by 0.9 amu^½ Å in mass-weighted distance, and give 0.72 eV to phonons, so the emission peaks at 1.91 eV. Of that relaxation, 0.24 eV is the correction for the cell's size, mostly for the ions' polarisation beyond it. The motion and its forces are only those within the cell. By the forces that set off that motion, the phonons' mean energy is 86 meV, and so the Huang–Rhys factor is 8.4. That makes the band 0.59 eV wide at half its height in the cold, and 0.61 eV at 300 K. The two states' parabolas cross 1.3 eV up, which is the classical barrier to capture without light. Any error in HSE06's gap passes into these energies. Stiff modes rule the phonons' mean energy, so the Huang–Rhys factor is a lower bound. This isn't the light of a transition within Ce's own d or f shells, which wasn't calculated. This hybrid's light, as it's calculated here, wasn't checked against measurement.", "Where Ce has a partly filled d or f shell, its levels are less sure, since its starting structures and spins come from semilocal functionals, and a hybrid too can misplace such a shell. Spin–orbit coupling is left out, though it is strong in the f shell of Ce.", "HSE06 often makes so wide a gap too narrow, by a few tenths of an eV or, in the widest, by over 2 eV, so levels may lie further from one edge or both than is given, and one just inside the true gap may be missed."], "on DD-RSH-CAM": ["Our DFT code then relaxed the perfect cell and seven of the defect's structures in DD-RSH-CAM, on the same lattice. The perfect cell's atoms moved by up to 0.01 Å, which gained 0.01 eV, and the defect's structures were given the same moves beforehand. The valence-band top and the gap of 5.22 eV are DD-RSH-CAM's by our DFT code for the crystal's own cell, whose atoms were relaxed likewise, but on a k-mesh and with its symmetry kept. That widened the gap by 0.01 eV. DD-RSH-CAM's share of exact exchange falls from 100% at short range to 22% at long range, which is the inverse of the crystal's electronic permittivity, and is half way between at 0.3 Å.", "A charge of +2 isn't counted, since in r²SCAN the last carrier at +2 lies on the host, and is repelled by the defect.", "At each structure's end our DFT code searched for a lower electronic state, with the net spin free. The atoms were held in that search, so it can miss a state that is lower only once they have moved. At a charge of −1 that search didn't finish.", "With r²SCAN, VASP also relaxed the states that are stable or nearly so in a larger supercell, of 128 atoms whose images lie 12.0 Å apart, and corrected them likewise. That changed their energies by −0.03 eV at +2, +0.04 eV at +1 and +0.05 eV at 0. DD-RSH-CAM wasn't run in that cell, and its energies at those charges are given the same changes. Any other charge takes the change of the nearest one that was repeated.", "As the Fermi level rises through the gap, the defect's charge seems to go from +2 to +1, then 0. (+2/+1) isn't settled, and came out 0.25 eV above the valence-band top and 4.96 eV below the conduction-band bottom. (+1/0) lies 3.28 eV above the valence-band top and 1.94 eV below the conduction-band bottom. No negative state was found to be stable in the gap.", "Counting from the valence-band top, the study from r²SCAN's energies, in HSE06's gap of 4.5 eV, has (+2/+1) at 0.18 eV; (+1/0) at 2.96 eV. That puts (+2/+1) 4.35 eV and (+1/0) 1.57 eV below HSE06's conduction-band bottom. Not all of that study's levels are settled.", "At a charge of +1, it has 4 N at 2.13 to 2.19 Å, where In had 4 N at 2.07 to 2.11 Å. At a charge of 0, with one unpaired electron and 94% of the atoms' spin on one Ce, it has 4 N at 2.22 to 2.29 Å, where In had 4 N at 2.07 to 2.11 Å.", "The defect's own relaxation in DD-RSH-CAM gained 0.08 eV at +2, 0.02 eV at +1, 0.02 eV at 0, 0.04 eV at −1, 0.33 eV at −2 and 0.11 eV at −3.", "At a charge of 0 the defect can capture a hole from the valence-band top, which frees 3.28 eV. The atoms then move, by 1.0 amu^½ Å in mass-weighted distance, and give 0.83 eV to phonons, so the emission peaks at 2.45 eV. Of that relaxation, 0.25 eV is the correction for the cell's size, mostly for the ions' polarisation beyond it. The motion and its forces are only those within the cell. By the forces that set off that motion, the phonons' mean energy is 87 meV, and so the Huang–Rhys factor is 9.6. That makes the band 0.63 eV wide at half its height in the cold, and 0.65 eV at 300 K. The two states' parabolas cross 1.8 eV up, which is the classical barrier to capture without light. Any error in DD-RSH-CAM's gap passes into these energies. Stiff modes rule the phonons' mean energy, so the Huang–Rhys factor is a lower bound. This isn't the light of a transition within Ce's own d or f shells, which wasn't calculated. This hybrid's light, as it's calculated here, wasn't checked against measurement.", "Where Ce has a partly filled d or f shell, its levels are less sure, since its starting structures and spins come from semilocal functionals, and a hybrid too can misplace such a shell. Spin–orbit coupling is left out, though it is strong in the f shell of Ce. That near the valence-band top, and at so high a charge, (+2/+1) may not lie in the gap at all, given the error of the correction for the cell's size.", "The search can miss holes that are trapped on separate anions, and the hybrid was given a further start for them only where its notes say so, on one choice of atoms. So a state with several holes may lie lower than any here, by some tenths of an eV or more, which would move or add levels on the valence band's side."]}, "run_times": ["HSE06 single point, with a search for lower states, in our DFT code, 2 runs (64 atoms): 89 to 93 s each on 8 vCPUs (AMD EPYC).", "HSE06 relaxation, with a search for lower states, in our DFT code, 7 runs (64 atoms): 68 to 1,385 s each on 8 vCPUs (AMD EPYC, Intel Xeon).", "HSE06 band edges of the host in our DFT code (16 atoms): 20 s on 16 vCPUs (AMD EPYC).", "HSE06 relaxation of the host's own cell in our DFT code (16 atoms): 82 s on 8 vCPUs (Intel Xeon).", "HSE06 band edges of the host in our DFT code (16 atoms): 69 s on 8 vCPUs (Intel Xeon).", "DD-RSH-CAM single point, with a search for lower states, in our DFT code, 2 runs (64 atoms): 126 to 201 s each on 8 vCPUs (AMD EPYC).", "DD-RSH-CAM relaxation, with a search for lower states, in our DFT code, 8 runs (64 atoms): 85 to 8,273 s each on 8 vCPUs (AMD EPYC, Intel Xeon).", "DD-RSH-CAM band edges of the host in our DFT code (16 atoms): 29 s on 16 vCPUs (AMD EPYC).", "DD-RSH-CAM relaxation of the host's own cell in our DFT code (16 atoms): 123 s on 8 vCPUs (Intel Xeon).", "DD-RSH-CAM band edges of the host in our DFT code (16 atoms): 55 s on 8 vCPUs (Intel Xeon).", "HSE06 single point of a reference in our DFT code, 2 runs (1 atoms): 24 to 41 s each on 8 vCPUs (AMD EPYC).", "r²SCAN single point, with a search for lower states, in our DFT code, 4 runs (64 atoms): 17 to 101 s each on 8 vCPUs (AMD EPYC, Intel Xeon).", "r²SCAN single point of a reference in our DFT code, 2 runs (1 atoms): 5 to 9 s each on 8 vCPUs (AMD EPYC).", "G₀W₀ of the host in our DFT code (16 atoms): 14 s on 16 vCPUs (AMD EPYC).", "G₀W₀ of a doped supercell in our DFT code (64 atoms): 65 s on 16 vCPUs (Intel Xeon)."]}